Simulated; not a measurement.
{"formula": "Fe4Al13", "space_group": "C2/m", "property": "relaxed structure and ground state", "method": {"name": "HSEsol", "program": "dft", "in_general": "The crystal is relaxed with density functional theory in a plane-wave PAW code, using HSEsol, a hybrid of PBEsol with a quarter of exact exchange at short range, with spin. DFT starts from a learned potential's guess (PET-MAD or PET-OMat) where that lies near the starting structure, and from the starting structure too where the guess goes far. A few collinear magnetic orders are tried wherever a moment survives, and the relaxation keeps the starting symmetry unless such an order lowers it. All this is at 0 K, for perfectly ordered crystals, without zero-point energy, spin–orbit coupling, a Hubbard U or long-range dispersion forces. Here r²SCAN relaxes each crystal first and searches its magnetic orders. HSEsol then relaxes it again on a coarser k-mesh, and its energy is corrected to the usual mesh by the change that r²SCAN shows between the two. In HSE06, where we tested it, that leaves an error of about 2 meV per atom in an insulator, and up to 20 in a metal. Where both functionals give a crystal no moments and a gap of over 0.15 eV, and r²SCAN shows that the coarser mesh displaces its structure, that is corrected in the same way.", "caveats": ["In a magnetic alloy or element, HSEsol has several states of the d orbitals, and one of lower symmetry may lie below this one. In our tests in HSE06 one did in four of eight such metals, by 0.04 to 0.21 eV per atom.", "HSEsol keeps HSE06's screening length, which HSE06's authors chose partly by its agreement with 13 solids' measured band gaps."]}, "notes": ["HSEsol began from r²SCAN's result, and ran on a coarser k-mesh. Its energy is corrected to the usual mesh by the change that r²SCAN shows between the two, which in a metal leaves it uncertain by 5 to 20 meV per atom."], "values": {"volume_Å3_per_atom": 14.32, "density_g_per_cm3": 3.92, "formation_energy_eV_per_atom": -0.123, "band_gap_eV": 0.0, "magnetic_order": "ferrimagnetic", "net_spin_moment_μB_per_formula_unit": 1.43, "largest_atomic_spin_moment_μB": 2.02}, "structure": {"cell": {"a": 15.408, "b": 8.055, "c": 12.35, "beta": 107.65}, "sites": [["Fe", "4i", 0.0979, 0, 0.517], ["Fe", "4i", 0.0981, 0, 0.877], ["Fe", "4i", 0.4094, 0, 0.5141], ["Fe", "4i", 0.4153, 0, 0.1169], ["Fe", "8j", 0.1809, 0.2962, 0.224], ["Al", "2a", 0, 0, 0], ["Al", "4h", 0, 0.2504, 0.5], ["Al", "4i", 0.0197, 0, 0.6693], ["Al", "4i", 0.1767, 0, 0.2209], ["Al", "4i", 0.1926, 0, 0.7293], ["Al", "4i", 0.2597, 0, 0.5423], ["Al", "4i", 0.2615, 0, 0.9675], ["Al", "4i", 0.4168, 0, 0.7133], ["Al", "4i", 0.4263, 0, 0.9199], ["Al", "4i", 0.4337, 0, 0.328], ["Al", "8j", 0.007, 0.2317, 0.1701], ["Al", "8j", 0.1309, 0.2114, 0.3908], ["Al", "8j", 0.1373, 0.2169, 0.0224], ["Al", "8j", 0.1782, 0.2828, 0.834], ["Al", "8j", 0.1836, 0.2835, 0.6113]], "relaxed_in": "HSEsol", "starting_structure": "a calculated one from the Materials Project", "before_relaxation": {"space_group": "C2/m", "cell": {"a": 15.302, "b": 7.987, "c": 12.301, "beta": 107.75}, "sites": [["Fe", "4i", 0.0967, 0, 0.5145], ["Fe", "4i", 0.0979, 0, 0.8763], ["Fe", "4i", 0.4092, 0, 0.5121], ["Fe", "4i", 0.4154, 0, 0.118], ["Fe", "8j", 0.1806, 0.2944, 0.2231], ["Al", "2a", 0, 0, 0], ["Al", "4h", 0, 0.251, 0.5], ["Al", "4i", 0.0206, 0, 0.6709], ["Al", "4i", 0.1748, 0, 0.2184], ["Al", "4i", 0.1942, 0, 0.7283], ["Al", "4i", 0.2599, 0, 0.544], ["Al", "4i", 0.263, 0, 0.9627], ["Al", "4i", 0.4147, 0, 0.7135], ["Al", "4i", 0.426, 0, 0.9202], ["Al", "4i", 0.434, 0, 0.3266], ["Al", "8j", 0.0072, 0.2342, 0.1689], ["Al", "8j", 0.1318, 0.2133, 0.3906], ["Al", "8j", 0.1376, 0.2186, 0.0223], ["Al", "8j", 0.1778, 0.2797, 0.8352], ["Al", "8j", 0.1853, 0.2827, 0.6111]]}}, "notes_on_the_results": {"notes": ["Relaxed Fe₄Al₁₃: space group C2/m, 51 atoms in the primitive cell, 14.32 Å³ per atom, 3.92 g/cm³", "Neighbours: Fe1 and Fe3 have 10 Al at 2.42 to 2.76 Å and 1 Fe at 2.92 Å. Fe2 has 10 Al at 2.42 to 2.72 Å. Fe4 has 11 Al at 2.46 to 2.82 Å. Fe5 has 9 Al at 2.39 to 2.61 Å. Al1 has 2 Fe at 2.45 Å (180° apart) and 8 Al (4 at 2.69 and 4 at 2.79 Å). Al2 has 4 Fe (2 at 2.48 and 2 at 2.49 Å) and 8 Al (4 at 2.76, 2 at 2.85 and 2 at 2.88 Å). Al3 has 3 Fe (1 at 2.46, 1 at 2.48 and 1 at 2.52 Å) and 7 Al at 2.54 to 2.85 Å. Al4, Al6 and Al7 have 2 Fe at 2.39 to 2.52 Å and 10 Al at 2.69 to 3.12 Å. Al5 and Al8 have 4 Fe at 2.43 to 2.79 Å and 7 Al at 2.51 to 2.81 Å. Al9 has 4 Fe (1 at 2.49 and 3 at 2.61 Å) and 7 Al at 2.51 to 2.77 Å. Al10 has 3 Fe (1 at 2.44, 1 at 2.54 and 1 at 2.61 Å) and 7 Al at 2.51 to 2.88 Å. Al11 has 3 Fe (1 at 2.42, 1 at 2.56 and 1 at 2.61 Å) and 9 Al at 2.66 to 3.12 Å. Al12, Al14 and Al15 have 3 Fe at 2.46 to 2.76 Å and 9 Al at 2.64 to 3.07 Å. Al13 has 3 Fe (1 at 2.45, 1 at 2.46 and 1 at 2.82 Å) and 9 Al at 2.64 to 3.10 Å.", "Formation energy: −0.123 eV per atom, from ferromagnetic bcc Fe (space group Im-3m) and fcc Al (space group Fm-3m).", "Magnetism: undecided, since a doubled cell would be over our limit of 80 atoms, and so no order that alternates from cell to cell was tried. The results here are for the lowest order that was found without doubling the cell, which is ferrimagnetic, with a net moment of 1.43 μB per formula unit (μ₀M = 0.068 T). That doubt is from r²SCAN's search. Spins are parallel out to 4.04 Å, and opposed in all of the Fe3–Fe5 pairs at 4.22 Å and in all of the Fe4–Fe5 pairs at 4.23 Å. The moments within atomic spheres, whose radii are about 0.4 of each atom's shortest bond and so grow with it, are Fe1 1.90, Fe2 1.52, Fe3 1.91, Fe4 1.87, Fe5 −2.02, Al1 −0.03, Al2 −0.08, Al3 −0.05, Al4 0.08, Al6 −0.05, Al10 −0.04, Al11 −0.04, Al14 −0.04, Al15 −0.03 μB. This order is the lowest that a search in r²SCAN found from 20 collinear starts.", "A second start, with a U on the open shells, didn't converge in at least one of the states that were compared. So a lower state may have been missed, which can lie 0.2 eV per atom below this one. In a magnetic alloy or element, HSEsol has several states of the d orbitals, and one of lower symmetry may lie below this one. In our tests in HSE06 one did in four of eight such metals, by 0.04 to 0.21 eV per atom.", "r²SCAN had relaxed the crystal to 14.09 Å³ per atom.", "Band gap (HSEsol): none, so it is a metal."]}, "run_times": {"this_calculation": ["The learned potential PET-OMat, first guess at the structure, which DFT may not use (51 atoms): 12 s on 4 vCPUs (AMD EPYC).", "r²SCAN single point, 14 runs (51 atoms): from 15 s (64 k-points, light settings) to 6.1 min (144 k-points, spin-polarised) on 16 vCPUs, summing to 25 min.", "r²SCAN relaxation, 3 runs (51 atoms): from 28 s (72 k-points, 5 steps) to 2.0 min (64 k-points, spin-polarised, 7 steps) on 16 vCPUs (AMD EPYC), summing to 4.2 min.", "r²SCAN single point, 2 runs (51 atoms, 64 k-points, spin-polarised, light settings): 4.6 to 7.7 min each on 32 vCPUs (AMD EPYC).", "r²SCAN single point, 12 runs (51 atoms, spin-polarised, light settings): from 2.5 min to 40 min (both of those: 64 k-points) on 16 vCPUs, summing to 2.5 h.", "HSEsol single point, 3 runs (51 atoms, 9 k-points): from 4.0 min to 44 min (spin-polarised) on 16 vCPUs (AMD EPYC), summing to 84 min.", "HSEsol single point, with its SCF unconverged, 4 runs (51 atoms, 9 k-points, spin-polarised): 3.3 to 7.6 min each on 16 vCPUs, summing to 23 min.", "HSEsol relaxation, 2 runs (51 atoms, 9 k-points, spin-polarised, 6 steps): 85 min to 4.6 h each on 16 vCPUs (Intel Xeon).", "Together these used 178 vCPU-hours."]}}